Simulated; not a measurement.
{"formula": "AgF3", "space_group": "Pnma", "property": "Bader charges", "method": {"name": "r²SCAN, with Bader's analysis of the density", "program": "our DFT code", "known_error": "In our tests on over 100 crystals, our DFT code's and VASP's mean charges of an element differed by 0.01 e in the median, and by about 0.3 e at most, in perchlorates, where our DFT code's match a calculation with all the electrons."}, "notes": ["A Bader charge is not an oxidation state: in a salt it's usually smaller, and in an alloy it also counts how the atoms share the space.", "Our own script averages the atoms' charges, and gives any maximum of the density on a bond between two like atoms of a non-metal or metalloid to those atoms.", "The remaining notes are on the crystal's structure and ground state.", "r²SCAN can choose the wrong magnetic order, or give one to a crystal that really has none."], "caution": "The crystal's structure or ground state is in some doubt; see the notes after the results.", "structure": {"cell": {"a": 5.692, "b": 7.921, "c": 5.509}, "sites": [["Ag", "4a", 0, 0, 0], ["F", "4c", 0.0149, 0.25, 0.0894], ["F", "8d", 0.2076, 0.0446, 0.7047]], "relaxed_in": "r²SCAN", "starting_structure": "a calculated one from the Alexandria database"}, "values": {"mean_charges_e": {"Ag": 1.65, "F": -0.55}, "mean_basin_volumes_Å3": {"Ag": 12.2, "F": 15.4}}, "ground_state": {"method": "r²SCAN", "program": "our DFT code", "energy_above_hull_meV_per_atom": 0, "magnetic_order": "antiferromagnetic"}, "notes_on_the_results": {"notes": ["The basins leave out 6% of the cell, where the density is under 0.001 electrons per bohr³.", "The remaining notes are on the crystal's structure and ground state.", "Without a U, the gap in r²SCAN of a compound with moments on an open d shell can be several times too narrow."]}, "run_times": {"this_property": ["Our DFT code, r²SCAN single point with Bader charges (16 atoms, 150 k-points, spin-polarised): 39 s on 16 vCPUs (AMD EPYC)."]}}